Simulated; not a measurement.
{"property": "how strain changes a point defect's energies", "host": "L1₂ Al3Sc", "formula": "Al3Sc", "defect": "W on a site of Sc", "symbol": "W_Sc", "method": "Plane-wave PAW DFT, in a supercell of 108 sites with 6×6×6 k-points, Methfessel–Paxton smearing of 0.2 eV and the defect's own symmetry, at 0 K and without vibrations, dispersion or spin–orbit coupling. It started on that site and was rattled and relaxed, and no other site was searched. PBEsol relaxed the atoms to 0.005 eV/Å without strain, and to 0.01 at each strain of the series. r²SCAN and RPBE each moved the atoms again, without strain. Each method has its own lattice and elastic constants, and its cutoff's middle is 390 eV in PBEsol, 450 eV in r²SCAN and 390 eV in RPBE. Each relaxed cell was searched for lower electronic states of that symmetry. A strained one starts from the unstrained structure and magnetic order, so another form may come lower under strain. Dipoles come from the stress less the perfect supercell's, averaged over the defect's own symmetry.", "known_error": "On about 4×4×4 k-points the main method (PBEsol, or RPBE in Fe, Co and Ni) missed 63 measured volumes of solutes and vacancies in elemental metals by just over 25% of their mean size on average, with every clear sign right, which narrowly fails a mark that was set beforehand. It was worst in iron and for both vacancies that were checked, whose contractions came out about twice the measured ones. No compound was checked. The series' departures from straight lines depend on the k-mesh, and are unsure.", "definitions": "Strain and stress are positive in tension. The conventional cell's a lies along x and its b in the plane of x and y, and tensors are listed as xx, yy, zz, yz, xz and xy. The elastic dipole is minus the formation energy's slope in the strain, with the atoms' chemical potentials fixed. The relaxation volume is that energy's slope in the pressure, where 1 Å³ is 6.24 meV/GPa. It's the crystal's change of volume at a fixed number of sites. An atom's listed neighbours are only its nearest, and may leave out bonds that are over about a tenth longer. Under biaxial strain the crystal is a film on the named plane with a free face, and under uniaxial stress a bar along the named direction with free sides, both by linear elasticity.", "notes": [], "host_crystal": {"space_group": "Pm-3m", "a_b_c_Å": {"PBEsol": [4.071, 4.071, 4.071], "r²SCAN": [4.086, 4.086, 4.086], "RPBE": [4.138, 4.138, 4.138]}, "volume_per_atom_Å3": {"PBEsol": 16.87, "r²SCAN": 17.06, "RPBE": 17.71}, "bulk_modulus_GPa": {"PBEsol": 92, "r²SCAN": 94, "RPBE": 83}, "elastic_constants_in_PBEsol_GPa": {"C11": 192, "C12": 42, "C44": 78}}, "structure_in_PBEsol": {"point_group_within_0.04_Å": "m-3m", "in_words": "One W has 12 Al at 2.83 Å, and lies on a site of Sc, which in the perfect crystal has 12 neighbours at a mean 2.88 Å.", "nearest_atoms_Å": ["W 0.00 0.00 0.00", "Al 0.00 2.00 2.00", "Al 2.00 0.00 2.00", "Al 2.00 2.00 0.00", "Al 0.00 -2.00 -2.00", "Al -2.00 -2.00 0.00", "Al 0.00 2.00 -2.00", "Al 2.00 0.00 -2.00", "Al -2.00 0.00 2.00", "Al -2.00 2.00 0.00", "Al -2.00 0.00 -2.00", "Al 0.00 -2.00 2.00", "Al 2.00 -2.00 0.00"]}, "Bader_charges_and_volumes_in_PBEsol": "W -2.09 e and 28.3 Å³; the perfect host's Al -0.36 e and 18.4 Å³; the perfect host's Sc +1.09 e and 12.2 Å³", "elastic_dipole_eV": {"PBEsol": [-5.7, -5.7, -5.7, 0.0, 0.0, 0.0], "r²SCAN": [-6.6, -6.6, -6.6, 0.0, 0.0, 0.0], "RPBE": [-5.5, -5.5, -5.5, 0.0, 0.0, 0.0]}, "relaxation_volume_Å3": {"PBEsol": -10.0, "r²SCAN": -11.2, "RPBE": -10.7}, "slopes_of_the_formation_energy": {"meV_per_%_of_biaxial_strain": {"(0 0 1)": {"PBEsol": 90, "r²SCAN": 104, "RPBE": 87}}, "meV_per_%_of_strain_under_uniaxial_stress": {"[1 0 0]": {"PBEsol": 37, "r²SCAN": 43, "RPBE": 36}}}, "agreement_of_the_methods": "Each of the defect's volumes and slopes has 3 methods. Of the 3 that aren't close to zero, they agree on every sign, and their range is a median 17% of the largest size.", "series_in_PBEsol": {"hydrostatic_pressure": {"volume_change_%": [-1.5, 0.0, 1.5], "pressure_GPa": [1.42, 0.0, -1.33], "defect": {"change_in_formation_energy_meV": [-87, 0, 85], "mean_distance_from_W_to_its_12_nearest_Al_Å": [2.821, 2.832, 2.843]}}, "biaxial_strain_on_(0 0 1)": {"strain_%": [-2.0, -1.0, 0.0, 1.0, 2.0], "stress_GPa": [-4.75, -2.26, 0.0, 2.05, 3.88], "volume_change_per_unit_strain": 1.56, "defect": {"change_in_formation_energy_meV": [-207, -97, 0, 83, 152], "mean_distance_from_W_to_its_12_nearest_Al_Å": [2.809, 2.821, 2.832, 2.844, 2.855]}}, "uniaxial_stress_along_[1 0 0]": {"strain_%": [-1.0, 0.0, 1.0], "stress_GPa": [-1.79, 0.0, 1.74], "volume_change_per_unit_strain": 0.64, "defect": {"change_in_formation_energy_meV": [-41, 0, 32], "mean_distance_from_W_to_its_12_nearest_Al_Å": [2.828, 2.832, 2.837]}}}, "run_times": ["PBEsol relaxation, in the DFT code (108 atoms): 21 s on 32 vCPUs (AMD EPYC).", "PBEsol relaxation and search for lower states of the perfect supercell, in the DFT code (108 atoms): 32 s on 32 vCPUs (AMD EPYC).", "PBEsol relaxation and search for lower states, in the DFT code (108 atoms): 115 s on 32 vCPUs (AMD EPYC).", "PBEsol relaxations and searches for lower states under strain of the perfect supercell, in the DFT code, 3 runs (108 atoms): 64 to 221 s each on 32 vCPUs (AMD EPYC).", "PBEsol relaxations and searches for lower states under strain, in the DFT code, 3 runs (108 atoms): 192 to 814 s each on 32 vCPUs (AMD EPYC).", "r²SCAN relaxation and search for lower states of the perfect supercell, in the DFT code (108 atoms): 53 s on 32 vCPUs (AMD EPYC).", "r²SCAN relaxation and search for lower states, in the DFT code (108 atoms): 237 s on 32 vCPUs (AMD EPYC).", "RPBE relaxation and search for lower states of the perfect supercell, in the DFT code (108 atoms): 46 s on 32 vCPUs (AMD EPYC).", "RPBE relaxation and search for lower states, in the DFT code (108 atoms): 130 s on 32 vCPUs (AMD EPYC)."]}